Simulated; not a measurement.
{"formula": "TiGe2", "space_group": "Fddd", "property": "lattice thermal conductivity", "of": {"temperature_K": 300}, "method": {"name": "the phonons' Boltzmann equation with three-phonon, four-phonon and isotope scattering but none by electrons, and wave-like tunnelling between branches, on forces from r²SCAN", "program": "The DFT code, phono3py 4.13 and FourPhonon 1.3, with our own scripts for the force constants", "known_error": "In our test on six metals, against the lattice's part in published calculations that have the electrons' scattering, three came within 15% and three were about 2 to 4 times too high, and four carbides and nitrides that we checked for their high values were 4 to 9 times too high."}, "notes": ["The conductivity is a mean over directions, for the perfect lattice as it is at 0 K, whether or not that survives to this temperature.", "The force constants were fitted to the forces in 156 randomly displaced supercells, without the long-range forces of Born charges, which need a gap.", "In r²SCAN the crystal has no gap, or one of under 0.1 eV. Heat that electrons carry, which is most of a good metal's, is left out, and so is their scattering of phonons. In our test, InAs, InSb and black phosphorus, whose calculated gaps are under 0.1 eV, came within 13% of their measured conductivities. Cu, TiC and θ-TaN came within 15% of the lattice's part in published calculations that have that scattering, but W was 4 times as high. Al was about 2 to 3.5 times as high as published even without it. TiN, HfN, TaC and NbC, which were checked for their high values, were 4 to 9 times as high as published lattice parts.", "The strongest bonds set the cubic forces' share, which says little of a loosely held atom.", "The carriers' medians are weighted by the heat that each mode carries, and that of the free path needn't be the product of the other two. These medians follow whichever modes still carry the heat, so more scattering can raise them.", "Branches are counted from the lowest at each wavevector.", "The phonons' mesh has 2,156 wavevectors, and a listed mode's share of the heat is that of all its equivalent wavevectors together. The modes nearest Γ also stand for the longer waves that the mesh misses, so their shares, and those of the lowest frequencies, depend on the mesh.", "Tunnelling between branches is in the conductivity, and is left out of the shares of the heat and of the medians. Tunnelling isn't calculated again for any figure in grains, with one isotope or without four-phonon scattering.", "The grains' walls are taken to scatter every phonon.", "The heat capacity and the diffusivity too are the vibrations' alone.", "The supercells' electrons are smeared by 0.2 eV, which weakens any anomaly that comes from the Fermi surface.", "Wavevectors q are in the reciprocal axes of the conventional cell.", "The remaining notes are on the crystal's structure and ground state.", "A real form can lie above another if it is made at high pressure or temperature. DFT can also misrank two forms, as r²SCAN puts rutile above anatase, and hcp Co above bcc."], "caution": "The crystal's structure or ground state is in some doubt; see the notes after the results.", "values": {"conductivity_W_per_m_K": 9.5, "conductivity_by_axis_W_per_m_K": {"a": 7.3, "b": 7.1, "c": 14}, "isotopically_pure_conductivity_W_per_m_K": 10, "conductivity_in_100_nm_grains_W_per_m_K": 6.0, "lattice_thermal_diffusivity_mm2_per_s": 3.9, "isochoric_heat_capacity_MJ_per_m3_K": 2.44, "heat_carriers": {"median_free_path_nm": 38, "median_speed_km_per_s": 3.1, "median_lifetime_ps": 12, "percent_of_heat_capacity_that_carries_half_the_heat": 1.2}, "frequency_below_which_heat_is_carried_cm-1": {"50%": 76, "90%": 176}, "percent_of_heat_by_frequency_cm-1": {"0 to 20": 6, "20 to 40": 17, "40 to 60": 17, "60 to 80": 13, "80 to 100": 11, "100 to 120": 6, "120 to 140": 5, "140 to 160": 8, "160 to 180": 9, "180 to 200": 5, "over 200": 4}, "percent_of_heat_by_branch": {"1": 25, "2": 19, "3": 26, "4": 3, "5": 2, "6": 2, "7 to 18": 24}, "modes_that_carry_the_most_heat": [{"branch": 1, "at": "q = (0, 1/7, 0)", "equivalent_wavevectors": 2, "frequency_cm-1": 17, "speed_km_per_s": 3.1, "lifetime_ps": 500, "percent_of_heat": 3.6}, {"branch": 3, "at": "q = (0, 1/7, 1/7)", "equivalent_wavevectors": 4, "frequency_cm-1": 45, "speed_km_per_s": 5.8, "lifetime_ps": 79, "percent_of_heat": 3.5}, {"branch": 1, "at": "q = (0, 0, 1/7)", "equivalent_wavevectors": 2, "frequency_cm-1": 17, "speed_km_per_s": 3.1, "lifetime_ps": 380, "percent_of_heat": 2.7}, {"branch": 3, "at": "q = (0, 0, 1/7)", "equivalent_wavevectors": 2, "frequency_cm-1": 37, "speed_km_per_s": 6.8, "lifetime_ps": 70, "percent_of_heat": 2.4}, {"branch": 3, "at": "q = (1/11, 1/7, 1/7)", "equivalent_wavevectors": 8, "frequency_cm-1": 56, "speed_km_per_s": 5.6, "lifetime_ps": 25, "percent_of_heat": 1.9}, {"branch": 3, "at": "q = (0, 1/7, 0)", "equivalent_wavevectors": 2, "frequency_cm-1": 32, "speed_km_per_s": 5.8, "lifetime_ps": 62, "percent_of_heat": 1.6}, {"branch": 3, "at": "q = (1/11, 0, 1/7)", "equivalent_wavevectors": 4, "frequency_cm-1": 50, "speed_km_per_s": 6.0, "lifetime_ps": 30, "percent_of_heat": 1.6}, {"branch": 2, "at": "q = (1/11, 0, 0)", "equivalent_wavevectors": 2, "frequency_cm-1": 22, "speed_km_per_s": 3.6, "lifetime_ps": 110, "percent_of_heat": 1.2}], "heat_capacity_weighted_anharmonic_linewidth_percent_of_frequency": 1.0, "cubic_forces_at_classical_thermal_displacements_percent_of_harmonic": 16, "four_phonon_percent_of_heat_carrying_phonons_scattering": 6, "tunnelling_percent_of_conductivity": 2}, "structure": {"origin_choice": 2, "cell": {"a": 5.031, "b": 8.617, "c": 8.754}, "sites": [["Ti", "8a", 0.125, 0.125, 0.125], ["Ge", "16f", 0.125, 0.4571, 0.125]], "relaxed_in": "r²SCAN", "starting_structure": "a calculated one from the Materials Project"}, "ground_state": {"method": "r²SCAN", "program": "dft", "energy_above_hull_meV_per_atom": 48, "magnetic_order": "none"}, "notes_on_the_results": {"notes": ["The conductivity would be 7% higher without four-phonon scattering, and 1% lower in the relaxation-time approximation.", "Our own correction for the longest sound waves, which phono3py's mesh samples poorly, gives 11% of the conductivity.", "A separate calculation of its harmonic spectrum, by frozen waves, found no imaginary mode at its own wavevectors.", "The remaining notes are on the crystal's structure and ground state.", "Another structure of this formula, one built by analogy with a form of HfGe₂, in space group Cmcm, lies 10 meV per atom below the crystal."]}, "run_times": {"this_property": ["Drawing of randomly displaced supercells: 1 s on 4 vCPUs (Intel Xeon).", "r²SCAN single point, 140 runs: from 8 s (18 atoms, 60 k-points) to 70 s (30 atoms, 98 k-points) on 16 vCPUs, summing to 46 min.", "r²SCAN single point, 20 runs: from 21 s (18 atoms, 45 k-points) to 67 s (24 atoms, 3×3×3 k-mesh) on 4 vCPUs (AMD EPYC), summing to 14 min.", "phono3py and FourPhonon, phonon Boltzmann transport with three-phonon scattering and randomly sampled four-phonon processes, after a fit of force constants to given forces (6 atoms, 2,156 three-phonon q-points): 6.8 min on 16 vCPUs (AMD EPYC).", "Together these used 15 vCPU-hours."]}}